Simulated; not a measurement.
{"fragment": "Ru(tmm)(CO)3", "formula": "RuC7H6O3", "covered_by": "H*, 26 in the cell, or 16.1 a nm²", "abbreviations": {"tmm": "trimethylenemethane, C4H6"}, "face": "RuAl(100)", "about": "Part of a network of reactions for the thermal atomic layer deposition of RuAl on itself. The slab was cut from the crystal at rev-vdW-DF2's lattice (a = 2.993 Å), and is 8.8 Å thick, with its lowest 57% of atoms held and Al outermost. In rev-vdW-DF2 it had the lowest surface energy of 8 endings of 5 low-index faces that aren't polar, each in its smallest cell, at chemical potentials midway between those of the film's equilibria with its two neighbouring solids. In rev-vdW-DF2's tests of this slab with Cl, CO and an adatom, a finer k-mesh than the energies' moved an energy of adsorption by up to 0.02 eV (0.9%), a wider cell (where the site was the same) by 0.02 eV (0.9%), and more held layers by 0.02 eV (1.2%), where the percentages are of those energies' mean size.", "method": "Plane-wave PAW DFT in our DFT code. rev-vdW-DF2 made the structures and vibrations, from starts that learned potentials proposed, and r²SCAN+rVV10, optB88-vdW and RPBE are single points on those structures. optB88-vdW is close kin to rev-vdW-DF2, so their agreement shows little. RPBE has no dispersion, so it binds large fragments too weakly, to the slab and to each other. A star marks what is adsorbed. Energies are electronic, with no zero-point energy unless they say so. PET-MAD ran with D3 dispersion. The slab is Al72Ru54, with its lowest 72 atoms held, in a cell of 1.61 nm² by 27.5 Å, with a dipole correction. Its k-mesh is 2×2 shifted for structures and 3×3 for energies, which are extrapolated from a Gaussian smearing of 0.2 eV. Each energy had a search for lower electronic states. rev-vdW-DF2's also tested for a magnet, and the other methods have spin only where it found one. In a bond or a structure the slab's atoms are marked (s) and the layer's (l), and z is from the slab's highest atom under the layer alone. Atoms count as bonded within 1.22 times the sum of their covalent radii plus 0.1 Å, and hollows of different stacking aren't told apart. Wavenumbers are with the slab held still, so by the reduced mass the stretch of a bond to one of its atoms is too low, by up to about half where that atom is much the lighter. The layer is held still too, so the stretch of a heavy atom's bond to one of its light atoms can be several times too low. The layer's copies are spectators, and whatever the equation names is added to them. Every structure has that same count, which stay whole on the slab but are arranged anew, and its energy is taken against the layer alone, as its own search arranged it, which needn't be the lowest way. What is added can squeeze the spectators into the rest of a small cell, which can cost more than on a wide face at this coverage. Only a metal atom that is added, bare or in a complex, may bond to spectators, and not if one of its ligands is their like. Any other bond to one counts as another species, and so as another step. Whether such a layer would form, or last at a process's temperature, isn't tested here.", "the_layer_alone_in_rev-vdW-DF2": {"copies_by_their_bonds": {"H to 1 Ru": 15, "H to 1 Al": 11}}, "known_errors": ["Against 9 binding energies of H, O and small molecules on Ru, Rh and Ir, derived from measurements, the mean absolute error was 0.33 eV (29% of the mean size) in rev-vdW-DF2, 0.49 (43%) in r²SCAN+rVV10, 0.33 (29%) in optB88-vdW and 0.29 (25%) in RPBE. In rev-vdW-DF2, all of them were too strong. RPBE's error is mostly that of NH₃ and two alkanes, which it binds too weakly or not at all. In rev-vdW-DF2, 7 differences between them of over 0.2 eV (0.61 on average) were 25% off, and 100% had the right sign. So rev-vdW-DF2 missed our pass mark (0.2 eV and 25%, with differences under 50% off and 85% right in sign). Trends between faces are barely tested. No measured case had a halogen, a precursor or a large ligand, or was on Mo or a compound.", "In all 26 whole reactions that were checked against tabulated enthalpies (of metal halides, carbonyls and RuO₄), all four methods put the way from the gaseous precursor to the film too far uphill, by a mean 1.6 to 1.9 eV a molecule (47% to 57% of the mean size). Their spread doesn't show this error, and how it's shared among the steps is unknown.", "That check is of clean faces. Among spectators only two values were checked, water's binding among O on Ru and CO's barrier to burning among O on Rh (with 0.44 of a layer, against the measured 0.5), and the mean absolute error was 0.18 eV (20% of the mean size) in rev-vdW-DF2, 0.33 (37%) in r²SCAN+rVV10, 0.18 (21%) in optB88-vdW and 0.27 (30%) in RPBE. These are too few for a pass.", "A lower arrangement may exist. A fragment that is no step's reactant has seldom had such a start.", "Of 161 random states and tops on covered faces, a search twice as long from another seed found one lower by over 0.1 eV for 29 (18%), by 1.12 eV at most, and only a higher one for 25. It found one for 1 of the 2 that had none.", "In 14 random cases with no spin in the narrower cells, VASP's r²SCAN+rVV10 gave the saddles' heights over their two ends within 0.008 eV of this program's on average (1.0% of their mean size), and 0.04 eV at worst."], "search": "The learned potential PET-MAD relaxed 56 starts, and then 56 changes to the lowest. The starts brought the free molecule down onto the layer or into a hole in it, or took its poses from the clean face, so a lower form may lie behind a barrier. Another learned potential relaxed the lowest again. DFT relaxed 4 of the proposed structures.", "reaction": "Ru(tmm)(CO)3(g) → Ru(tmm)(CO)3*", "its_energy_eV": {"covered": {"rev-vdW-DF2": -2.21, "RPBE": -0.34, "signs": "agree"}, "clean": {"rev-vdW-DF2": -1.53, "r²SCAN+rVV10": -1.53, "optB88-vdW": -1.71, "RPBE": -0.26}}, "rise_from_the_clean_face_eV": {"rev-vdW-DF2": -0.68, "RPBE": -0.08, "signs": "agree"}, "entrance": "PET-MAD pressed the molecule through the layer onto the slab and lifted it off in several ways, and DFT relaxed only the highest point of the lowest one or two, with the height of its centre held and springs that keep its bonds from stretching far, which can raise it. A point whose layer then moved by over 0.8 Å is passed over, so the easiest way in may be lower. It lay 3.0 Å from the slab, and at -0.74 eV against the free molecule in rev-vdW-DF2. So no clear barrier over the gas was seen, but the potential may hide one further in. In rev-vdW-DF2 it takes 0.5 eV/Å to hold it there, so it's on a steep slope, and the top lies elsewhere.", "in_rev-vdW-DF2": {"bonded": "Ru to 1 Al; C to 1 Al; O to 1 Al (×2)", "bonded_on_the_clean_face": "Ru to 1 Al; C to 1 Al; O to 1 Al (×2)", "bonds_to_the_slab_Å": {"Ru1–Al(s)": [2.98], "C9–Al(s)": [2.02], "O15–Al(s)": [1.95], "O17–Al(s)": [1.99]}, "own_bonds_Å": {"Ru1–C2": 2.29, "Ru1–C5": 2.33, "C2–C5": 1.43, "Ru1–C6": 2.29, "C5–C6": 1.43, "C5–C9": 1.49, "Ru1–C12": 1.95, "C12–O13": 1.15, "Ru1–C14": 1.83, "C14–O15": 1.2, "Ru1–C16": 1.84, "C16–O17": 1.2}, "bader_charge_e": -1.44, "bader_charges_e": {"Ru1": 0.58, "C2": -0.14, "C5": -0.03, "C6": -0.17, "C9": -0.59, "C12": 0.96, "O13": -1.1, "C14": 0.68, "O15": -1.3, "C16": 0.75, "O17": -1.29}, "work_function_eV": {"the_layer_alone": 5.49, "with_it": 4.64}, "to_the_nearest_spectators_Å": ["H8–H(l) 2.14", "H11–H(l) 2.16", "H10–H(l) 2.34"], "structure_Å": "Ru1 0.00 0.00 2.93; C2 -1.73 -1.08 3.98; H3 -1.40 -1.08 5.02; H4 -2.75 -0.74 3.81; C5 -1.17 -2.01 3.06; C6 0.23 -2.26 3.23; H7 0.64 -2.33 4.24; H8 0.73 -2.90 2.50; C9 -2.03 -2.63 2.02; H10 -3.08 -2.42 2.29; H11 -1.90 -3.72 2.15; C12 0.59 0.39 4.75; O13 0.93 0.80 5.77; C14 1.42 0.86 2.16; O15 2.21 1.65 1.70; C16 -1.24 1.20 2.28; O17 -2.04 1.91 1.75; Al(s) 0.07 -0.28 -0.03; Al(s) -2.02 -2.44 0.01; Al(s) 2.25 1.82 -0.23; Al(s) -2.13 1.83 -0.23; H(l) 0.15 -4.71 1.51; H(l) -2.02 -4.63 0.20; H(l) -4.16 -2.40 0.22"}, "run_times": ["a search for a fragment's layers with the learned potential PET-MAD (164 atoms): 2,407 s on 16 vCPUs (Intel Xeon).", "anneals by molecular dynamics, and relaxations with a learned potential, and not DFT (152 atoms): 103 s on one shared H100.", "relaxations with a learned potential, and not DFT, 2 runs (152 to 169 atoms): 1 to 3 s each on one shared H100.", "rev-vdW-DF2 relaxation of a slab in our DFT code, 8 runs (152 to 169 atoms): 57 to 698 s each on 16 vCPUs (AMD EPYC, Intel Xeon).", "rev-vdW-DF2 single point on a slab in our DFT code, with a search for lower electronic states, 7 runs (152 to 169 atoms): 43 to 692 s each on 16 vCPUs (AMD EPYC, Intel Xeon).", "a search for a fragment's poses with the learned potential PET-MAD (143 atoms): 1,227 s on 16 vCPUs (AMD EPYC).", "a search for a fragment's poses among spectators with the learned potential PET-MAD (169 atoms): 1,529 s on 16 vCPUs (AMD EPYC).", "r²SCAN+rVV10 single point on a slab in our DFT code, with a search for lower electronic states, 4 runs (152 to 169 atoms): 183 to 619 s each on 16 vCPUs (AMD EPYC, Intel Xeon).", "optB88-vdW single point on a slab in our DFT code, with a search for lower electronic states, 4 runs (152 to 169 atoms): 80 to 168 s each on 16 vCPUs (AMD EPYC, Intel Xeon).", "RPBE single point on a slab in our DFT code, with a search for lower electronic states, 4 runs (152 to 169 atoms): 79 to 318 s each on 16 vCPUs (AMD EPYC, Intel Xeon).", "rev-vdW-DF2 force constants of an adsorbate by finite differences in our DFT code, 3 runs (169 atoms): 976 to 3,479 s each on 16 vCPUs (AMD EPYC, Intel Xeon).", "rev-vdW-DF2 relaxation with a molecule's height held in our DFT code, with the learned potential PET-MAD choosing the steps, 2 runs (169 atoms): 333 to 608 s each on 16 vCPUs (AMD EPYC)."]}